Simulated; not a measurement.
{"formula": "RbSF5", "space_group": "Pnma", "property": "elastic stiffness", "method": {"name": "r²SCAN, from the stresses under strains of about 1% with the atoms relaxed, at 0 K", "program": "dft", "known_error": "In our tests of r²SCAN on semiconductors and insulators without moments, the bulk modulus was typically 6% from the measured one (167 crystals), and the shear modulus 4%, mostly too high (57)."}, "notes": ["The constants are the independent ones, in Voigt's notation, with x along a and y in the plane of a and b.", "The first three moduli are a polycrystal's, as Hill's means of Reuss's and Voigt's bounds, and they give the sound speeds and the Debye temperature. The hydrostatic bulk modulus is a single crystal's, in the limit of zero pressure. The minimum conductivity is Cahill's estimate of what vibrations alone would carry in the same solid fully disordered, at high temperature, and isn't the crystal's.", "An elastically stable crystal can still have unstable vibrations.", "The remaining notes are on the crystal's structure and ground state.", "The gap of a halide in r²SCAN is typically 25 to 35% too narrow, by our tests."], "values": {"bulk_modulus_GPa": 15.7, "shear_modulus_GPa": 6.5, "young_modulus_GPa": 17.1, "poisson_ratio": 0.32, "elastically_stable": true, "elastic_constants_GPa": {"C11": 17.6, "C12": 12.8, "C13": 11.0, "C22": 20.8, "C23": 11.1, "C33": 38.1, "C44": 6.5, "C55": 4.5, "C66": 11.6}, "density_g_per_cm3": 3.07, "hydrostatic_bulk_modulus_GPa": 15.1, "bulk_modulus_bounds_GPa": [15.1, 16.3], "shear_modulus_bounds_GPa": [5.7, 7.3], "universal_anisotropy_index": 1.5, "bulk_over_shear_modulus": 2.42, "young_moduli_along_x_y_z_GPa": [9.2, 11.2, 30.4], "linear_compressibilities_along_x_y_z_per_TPa": [35.3, 21.1, 9.92], "longitudinal_sound_speed_km_per_s": 2.81, "transverse_sound_speed_km_per_s": 1.45, "mean_sound_speed_km_per_s": 1.63, "debye_temperature_K": 191, "minimum_lattice_thermal_conductivity_W_per_m_K": 0.49}, "structure": {"cell": {"a": 9.845, "b": 6.105, "c": 7.652}, "sites": [["Rb", "4c", 0.1581, 0.25, 0.1515], ["S", "4c", 0.0951, 0.25, 0.651], ["F", "4c", 0.2508, 0.25, 0.7138], ["F", "8d", 0.0746, 0.0447, 0.8123], ["F", "8d", 0.1469, 0.0508, 0.5029]], "relaxed_in": "r²SCAN", "starting_structure": "a measured one from the Crystallography Open Database"}, "ground_state": {"method": "r²SCAN", "program": "dft", "energy_above_hull_meV_per_atom": 0, "magnetic_order": "none"}, "run_times": {"this_property": ["r²SCAN relaxation in a fixed cell for the elastic constants, 7 runs (28 atoms, 54 k-points): from 27 s (2 steps) to 4.2 min (7 steps) on 4 vCPUs, summing to 11 min."]}}